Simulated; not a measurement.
{"formula": "Cs2CaInSb2", "space_group": "Ibam", "property": "relaxed structure and formation energy", "method": {"name": "r²SCAN+rVV10", "program": "dft"}, "notes": ["A learned potential took the relaxation's first steps, and DFT finished it. No distortion of lower symmetry was looked for, except any that an order of spins or orbitals brings, so the crystal may be unstable against one.", "The values with spin–orbit coupling rest on a further run, with no atom moved. All the others leave it out.", "The hull is built from a list of measured and predicted phases of these elements, in the same method. Most of those were relaxed by a learned potential and then loosely by DFT, which in a few left the potential's cell as it was.", "The states at the Fermi level are averaged over about 0.1 eV.", "The formation energy is relative to bcc Cs, fcc Ca, fcc In and rhombohedral Sb.", "Our list of phases has no other structure of this formula, so none was compared."], "values": {"formation_energy_eV_per_atom": -0.724, "energy_above_hull_meV_per_atom": 64, "cohesive_energy_eV_per_atom": 2.72, "band_gap_eV": 0.0, "states_at_fermi_level_per_eV_per_atom": 0.23, "unenhanced_sommerfeld_coefficient_mJ_per_K2_per_mol_of_atoms": 0.54, "density_g_per_cm3": 4.57, "volume_Å3_per_atom": 40.25, "magnetic_order": "none", "formation_energy_with_spin_orbit_eV_per_atom": -0.725, "band_gap_with_spin_orbit_eV": 0.0, "states_at_fermi_level_with_spin_orbit_per_eV_per_atom": 0.23, "dimensions_of_bonding": 3, "is_polar": false, "nearest_neighbours_Å": {"In–Sb": 3.1, "Ca–Sb": 3.14, "Cs–Sb": 3.82}, "neighbours": {"Cs": "5 Sb at 3.82 to 4.05 Å, 2 In at 4.04 Å, 2 Ca at 4.11 Å and 4 Cs (2 at 4.43 and 2 at 4.54 Å) [1 more Sb at 4.79 Å]", "Ca": "4 Sb at 3.14 Å, 2 In at 3.65 Å, 2 Ca at 3.78 Å and 4 Cs at 4.11 Å", "In": "4 Sb at 3.10 Å, 2 Ca at 3.65 Å, 2 In at 3.78 Å and 4 Cs at 4.04 Å", "Sb": "2 In at 3.10 Å, 2 Ca at 3.14 Å and 5 Cs at 3.82 to 4.05 Å [1 more Cs at 4.79 Å]"}, "lowest_mixture_of_other_formulas": [{"formula": "CsCaSb", "space_group": "P4/nmm", "share_of_atoms": 0.5, "formation_energy_eV_per_atom": -1.031, "structure_is_by_analogy": true}, {"formula": "CsInSb", "space_group": "C2/m", "share_of_atoms": 0.5, "formation_energy_eV_per_atom": -0.545, "structure_is_by_analogy": true}], "energy_above_that_mixture_meV_per_atom": 64}, "structure": {"cell": {"a": 7.305, "b": 17.469, "c": 7.57}, "sites": [["Cs", "8j", 0.2397, 0.3219, 0], ["Ca", "4a", 0, 0, 0.25], ["In", "4b", 0.5, 0, 0.25], ["Sb", "8j", 0.2453, 0.5962, 0]], "relaxed_in": "r²SCAN+rVV10", "before_relaxation": {"source": "a calculated one from the Alexandria database", "space_group": "Ibam", "cell": {"a": 7.415, "b": 17.865, "c": 7.662}, "sites": [["Cs", "8j", 0.2376, 0.3236, 0], ["Ca", "4a", 0, 0, 0.25], ["In", "4b", 0.5, 0, 0.25], ["Sb", "8j", 0.2472, 0.5958, 0]]}}, "notes_on_the_results": {"notes": ["No lower state came from starting with parallel or opposed spins.", "It has no gap, as the valence and conduction bands overlap, by at least 0.69 eV.", "With spin–orbit coupling it has no gap, as the valence and conduction bands overlap by at least 0.68 eV. Without it there is none, as they overlap by at least 0.69 eV. The two overlaps come from different k-points, so a change in them needn't all be the coupling's."], "on_the_method": {"known_error": "On compounds with a large volume per atom in our tests, it missed measured formation enthalpies by 0.06 eV per atom and volumes by 1.7% on average. Its competing phases and elements may have used any of our builds. Put on one zero, their energies agreed within 0.13 meV per atom in nine of ten, but about one magnetic run in fifty ended in another state."}}, "run_times": {"relaxation_and_ground_state": ["The learned potential PET-MAD, first guess at the structure, which DFT may not use (12 atoms): 11 s on 4 vCPUs (AMD EPYC).", "r²SCAN+rVV10 single point, 3 runs (12 atoms): from 12 s (72 k-points, light settings) to 43 s (3×3×3 k-mesh, spin-polarised) on 4 vCPUs (Intel Xeon), summing to 69 s.", "r²SCAN+rVV10 single point, 6 runs (spin-polarised, light settings): from 10 s to 40 s (both of those: 24 atoms, 36 k-points) on 16 vCPUs, summing to 1.8 min.", "r²SCAN+rVV10 relaxation, 2 runs (12 atoms): 20 s (75 k-points, 6 steps) and 21 s (200 k-points, 3 steps) on 16 vCPUs (Intel Xeon).", "r²SCAN+rVV10 single point with band energies, 2 runs (12 atoms, 120 k-points): 21 s (bands at 31 k-points) and 34 s (bands at 108 k-points) on 16 vCPUs (Intel Xeon).", "r²SCAN+rVV10 single point with density of states (12 atoms, 48 k-points, 384-point k-mesh for the density of states): 17 s on 16 vCPUs (Intel Xeon).", "r²SCAN+rVV10+SOC single point with density of states (12 atoms, 48 k-points, 384-point k-mesh for the density of states): 2.2 min on 16 vCPUs (Intel Xeon).", "r²SCAN+rVV10+SOC single point with band energies (12 atoms, 48 k-points, bands at 11 k-points): 25 s on 16 vCPUs (Intel Xeon).", "Together these used 1.8 vCPU-hours."]}}